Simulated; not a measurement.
{"formula": "SiSe2", "space_group": "P2_1/c", "property": "surface energy and band edges", "of": {"face": "(1 1 0)", "termination": "Se, with Se at 0.20 Å and SiSe2 at 0.77 Å beneath it as cut"}, "method": {"name": "r²SCAN+rVV10 on a slab, with HSE06 for the band edges that are marked so", "program": "dft", "known_error": "In our tests on ten faces, ionisation energies were on average 0.4 eV off in HSE06 and 0.8 in r²SCAN, and up to 1.1 and 1.7 too low (MgO), and seven faces' affinities 0.3 and 0.4 eV off on average, and up to 0.9 and 1.2; the surface energy is untested."}, "notes": ["The band edges are the crystal's own, and leave out the face's states in the gap.", "Layers, chains or molecules can stay where the learned potential left them, with forces under the limit, so the outer atoms' moves are unsure.", "The cut breaks 1.8 Si–Se (2.28 Å) bonds per nm², for the two new faces together.", "The slab is bare and stoichiometric. A learned potential (PET-OMat) chose its cut and starting positions, from which r²SCAN+rVV10 relaxed it, with its middle held. A reconstruction may have been missed.", "The remaining notes are on the crystal's structure and ground state.", "The gap in r²SCAN+rVV10 is typically 20 to 30% too narrow, by our tests."], "caution": "Some of these results are doubtful; see the notes after them.", "values": {"surface_energy_J_per_m2": 0.3, "ionisation_energy_eV": 6.39, "electron_affinity_eV": 3.75, "ionisation_energy_hse06_eV": 6.76, "electron_affinity_hse06_eV": 3.51, "gap_at_face_eV": 2.54, "filled_surface_states_above_valence_top_eV": 0.11, "tensile_surface_stress_averaged_over_directions_N_per_m": 0.0, "outer_atoms_move_out_from_slab_middle_A": {"Se": 0.7}}, "structure": {"cell": {"a": 6.302, "b": 16.984, "c": 6.173, "beta": 100.23}, "sites": [["Si", "4e", 0.1231, 0.0644, 0.1221], ["Si", "4e", 0.3649, 0.1951, 0.3578], ["Se", "4e", 0.0084, 0.0488, 0.7524], ["Se", "4e", -0.0024, 0.6809, 0.2584], ["Se", "4e", 0.4929, 0.1918, 0.7288], ["Se", "4e", 0.4856, 0.0778, 0.2434]], "relaxed_in": "r²SCAN+rVV10", "starting_structure": "a calculated one from the Materials Cloud three-dimensional crystals database, as copied in the data set Massive Atomic Diversity", "slab": {"atoms": 72, "thickness_A": 17.5, "surface_cell": {"a": 6.17, "b": 18.12, "gamma": 93.5}}}, "ground_state": {"method": "r²SCAN+rVV10", "program": "dft", "energy_above_hull_meV_per_atom": 0, "magnetic_order": "none"}, "notes_on_the_results": {"notes": ["Relaxing moves Se atoms by up to 1.6 Å, so the values are of a face that has rearranged, and may no longer end as it was cut."]}, "run_times": {"this_property": ["The learned potential PET-OMat, first guess at the structure, which DFT may not use (24 atoms): 25 s on 4 vCPUs (Intel Xeon).", "The learned potential PET-OMat, screening and relaxations of candidate slabs, 3 runs: from 2.7 min (at most 128 atoms, 1 face) to 6.3 min (at most 128 atoms, 14 faces) on 16 vCPUs, summing to 13 min.", "r²SCAN+rVV10 relaxation in a fixed cell, 4 runs (3 k-points, cell with vacuum): from 20 s (48 atoms, 6 steps) to 52 s (72 atoms, 7 steps) on 16 vCPUs (AMD EPYC), summing to 2.0 min.", "r²SCAN+rVV10 single point, 8 runs: from 11 s (24 atoms, 40 k-points) to 45 s (72 atoms, 8 k-points, cell with vacuum) on 16 vCPUs (AMD EPYC), summing to 3.4 min.", "r²SCAN+rVV10 single point with band energies, 2 runs (72 atoms, 8 k-points, cell with vacuum): 81 s (bands at 11 k-points) and 90 s (bands at 14 k-points) on 16 vCPUs (AMD EPYC).", "r²SCAN+rVV10 single point with band energies, 2 runs (24 atoms, bands at 1 k-point): 14 s (12 k-points) and 18 s (16 k-points) on 4 vCPUs (AMD EPYC).", "HSE06 single point with band energies (24 atoms, 16 k-points, bands at 2 k-points): 27 s on 32 vCPUs (AMD EPYC).", "HSE06 single point (48 atoms, 2 k-points, cell with vacuum): 47 min on 16 vCPUs (AMD EPYC).", "HSE06 single point (48 atoms, 2 k-points, cell with vacuum): 8.1 min on 32 vCPUs (AMD EPYC).", "Together these used 23 vCPU-hours.", "These runs were for 2 cuts of its faces together."]}}